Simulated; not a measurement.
{"formula": "Zr11Sb18", "space_group": "I-42d", "property": "relaxed structure and formation energy", "method": {"name": "r²SCAN", "program": "dft", "known_error": "On compounds other than oxides and halides in our tests, it missed measured formation enthalpies by 0.06 eV per atom and volumes by 1.6% on average. Its competing phases and elements may have used any of our builds. Put on one zero, their energies agreed within 0.13 meV per atom in nine of ten, but about one magnetic run in fifty ended in another state."}, "notes": ["A learned potential took the relaxation's first steps, and DFT finished it. No distortion of lower symmetry was looked for, except any that an order of spins or orbitals brings, so the crystal may be unstable against one.", "The values with spin–orbit coupling rest on a further run, with no atom moved. All the others leave it out.", "The hull is built from a list of measured and predicted phases of these elements, in the same method. Most of those were relaxed by a learned potential and then loosely by DFT, which in a few left the potential's cell as it was.", "In our tests the cohesive energies of 22 transition metals missed by 0.4 eV per atom on average, and a compound carries its elements' errors in proportion.", "The states at the Fermi level are averaged over about 0.1 eV.", "A label such as Zr1 counts that element's sites, in the structure's order.", "The formation energy is relative to ω-Zr (lower in r²SCAN than its usual form) and rhombohedral Sb.", "Our list of phases has no other structure of this formula, so none was compared."], "structure": {"cell": {"a": 6.823, "c": 60.42}, "sites": [["Zr", "4a", 0, 0, 0], ["Zr", "8c", 0, 0, 0.0889], ["Zr", "8c", 0, 0, 0.1834], ["Zr", "8c", 0, 0, 0.2739], ["Zr", "8c", 0, 0, 0.363], ["Zr", "8c", 0, 0, 0.452], ["Sb", "8d", 0.1596, 0.25, 0.125], ["Sb", "16e", 0.1544, 0.2039, 0.4039], ["Sb", "16e", 0.1565, 0.7249, 0.4849], ["Sb", "16e", 0.1576, 0.6806, 0.2077], ["Sb", "16e", 0.1608, 0.1674, 0.6808]], "relaxed_in": "r²SCAN", "before_relaxation": {"source": "a measured one from the Crystallography Open Database", "space_group": "I-42d", "cell": {"a": 6.769, "c": 60.073}, "sites": [["Zr", "4a", 0, 0, 0], ["Zr", "8c", 0, 0, 0.0889], ["Zr", "8c", 0, 0, 0.1829], ["Zr", "8c", 0, 0, 0.2738], ["Zr", "8c", 0, 0, 0.3629], ["Zr", "8c", 0, 0, 0.4522], ["Sb", "8d", 0.1571, 0.25, 0.125], ["Sb", "16e", 0.1538, 0.2071, 0.4035], ["Sb", "16e", 0.1541, 0.7236, 0.485], ["Sb", "16e", 0.1576, 0.6787, 0.2075], ["Sb", "16e", 0.1614, 0.1697, 0.6807]]}}, "values": {"formation_energy_eV_per_atom": -0.663, "energy_above_hull_meV_per_atom": 23, "cohesive_energy_eV_per_atom": 4.4, "band_gap_eV": 0.0, "states_at_fermi_level_per_eV_per_atom": 0.3, "unenhanced_sommerfeld_coefficient_mJ_per_K2_per_mol_of_atoms": 0.71, "density_g_per_cm3": 7.55, "volume_Å3_per_atom": 24.25, "magnetic_order": "none", "formation_energy_with_spin_orbit_eV_per_atom": -0.663, "band_gap_with_spin_orbit_eV": 0.0, "states_at_fermi_level_with_spin_orbit_per_eV_per_atom": 0.3, "dimensions_of_bonding": 3, "is_polar": false, "nearest_neighbours_Å": {"Zr–Sb": 2.83}, "neighbours": {"Zr1 and Zr5": "8 Sb at 2.92 to 3.08 Å and 4 Zr at 3.70 to 3.71 Å", "Zr2": "8 Sb at 2.84 to 3.26 Å and 4 Zr (2 at 3.67 and 2 at 3.71 Å)", "Zr3": "8 Sb (4 at 2.84 to 2.89 and 4 at 3.25 to 3.63 Å) and 4 Zr (2 at 3.59 and 2 at 3.67 Å)", "Zr4": "8 Sb at 2.87 to 3.17 Å and 4 Zr (2 at 3.70 and 2 at 3.71 Å)", "Zr6": "8 Sb at 2.83 to 3.39 Å and 4 Zr (2 at 3.59 and 2 at 3.71 Å)", "Sb1": "4 Zr at 2.97 Å and 2 Sb at 3.39 Å", "Sb2": "5 Zr at 2.89 to 3.39 Å and 4 Sb at 3.21 to 3.57 Å", "Sb3": "5 Zr (4 at 2.94 to 3.05 and 1 at 3.63 Å) and 7 Sb at 3.28 to 3.74 Å", "Sb4 and Sb5": "5 Zr at 2.83 to 3.26 Å and 3 Sb at 3.13 to 3.28 Å"}, "lowest_mixture_of_other_formulas": [{"formula": "Zr5Sb9", "space_group": "P4/n", "share_of_atoms": 0.845, "formation_energy_eV_per_atom": -0.663, "structure_is_by_analogy": true}, {"formula": "ZrSb", "space_group": "Cmcm", "share_of_atoms": 0.155, "formation_energy_eV_per_atom": -0.814, "structure_is_from": "the Materials Project"}], "energy_above_that_mixture_meV_per_atom": 23}, "measured": ["Measured at an unlisted temperature: a = 6.769 Å and c = 60.073 Å (Elder et al., Inorganic Chemistry, 2002; COD 4317499). The relaxed volume is 2.2% larger. In the measured cell, the relaxed fractional coordinates put every atom within 0.04 Å of its measured place.", "Measured: volume 23.73 Å³/atom (293 K, diffraction)."], "notes_on_the_results": {"notes": ["The relaxed crystal is itself among the listed phases, one from the Materials Project, and the Materials Project or the COD lists a sample in its space group.", "No lower state came from starting with parallel spins."]}, "run_times": {"relaxation_and_ground_state": ["The learned potential PET-MAD, first guess at the structure, which DFT may not use (58 atoms): 16 s on 4 vCPUs (AMD EPYC).", "r²SCAN single point, 5 runs (58 atoms): from 18 s (25 k-points, light settings) to 48 s (81 k-points) on 16 vCPUs (AMD EPYC), summing to 2.9 min.", "r²SCAN relaxation (58 atoms, 49 k-points, 5 steps): 82 s on 16 vCPUs (AMD EPYC).", "r²SCAN single point with band energies (58 atoms, 49 k-points, bands at 33 k-points): 1.9 min on 16 vCPUs (AMD EPYC).", "r²SCAN single point with density of states (58 atoms, 25 k-points, 200-point k-mesh for the density of states): 55 s on 16 vCPUs (AMD EPYC).", "r²SCAN+SOC single point with density of states (58 atoms, 25 k-points, 200-point k-mesh for the density of states): 4.9 min on 16 vCPUs (AMD EPYC).", "Together these used 3.2 vCPU-hours."]}}